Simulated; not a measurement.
{"formula": "Sr3Ca12Y", "space_group": "P4/mmm", "property": "magnetic ground state among collinear orders", "method": {"name": "r²SCAN", "program": "dft", "known_error": "On metals with no moment on V to Ni or in an f shell in our tests, it told rightly whether a magnet has a net moment or is an antiferromagnet in 4 of 7, gave moments to 7 of 18 that have no magnetic order, and made weak magnets' moments several times too large. Its competing phases and elements may have used any of our builds. Put on one zero, their energies agreed within 0.13 meV per atom in nine of ten, but about one magnetic run in fifty ended in another state."}, "notes": ["The moments are spins alone, and a site's is that within a sphere whose radius is about 0.4 of its atom's shortest bond.", "r²SCAN can give a metal moments that are too large, or that the real one lacks, and can choose the wrong order."], "caution": "Some of these results are doubtful; see the notes after them.", "values": {"magnetic_order": "antiferromagnetic", "kind_of_order_is_decided_in_this_method": true, "net_moment_μB_per_formula_unit": 0.0, "site_moments_μB": {"Y": [0.72, -0.72]}, "list_of_orders": [{"order": "the ground state's order (spins opposed in all of the Y–Y pairs at 5.67 Å and all at 22.26 Å)", "energy_meV_per_magnetic_atom": -177}, {"order": "spins opposed in all of the Y–Y pairs at 5.67 Å and none at 22.26 Å", "energy_meV_per_magnetic_atom": -84}, {"order": "parallel spins (0.4 μB on Y)", "energy_meV_per_magnetic_atom": 0}]}, "structure": {"cell": {"a": 5.668, "c": 22.262}, "sites": [["Sr", "1a", 0, 0, 0], ["Sr", "2g", 0, 0, 0.2598], ["Ca", "1c", 0.5, 0.5, 0], ["Ca", "1d", 0.5, 0.5, 0.5], ["Ca", "2h", 0.5, 0.5, 0.2577], ["Ca", "4i", 0, 0.5, 0.1295], ["Ca", "4i", 0, 0.5, 0.387], ["Y", "1b", 0, 0, 0.5]], "relaxed_in": "r²SCAN", "starting_structure": "a calculated one from the Alexandria database"}, "ground_state": {"method": "r²SCAN", "program": "dft", "energy_above_hull_meV_per_atom": 40}, "notes_on_the_results": {"notes": ["By their coarse meshes of k-points, the list's energies can be several meV off.", "Spins are opposed in all of the Y–Y pairs at 5.67 Å and in none at 8.02 Å. The spins form alternating (111) layers, 3.9 Å apart.", "This is the lowest state found from 11 collinear starts. The list's distances and energies, per Y, are from rougher runs with fewer k-points, on one structure close to the final one. With the two compared states relaxed and with the full k-points, this state lies 105 meV per Y below parallel spins."]}}